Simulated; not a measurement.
{"formula": "BaPtWO6", "space_group": "P312", "property": "spin–orbit splittings at the band edges", "method": {"name": "r²SCAN with spin–orbit coupling", "program": "dft", "known_error": "In our tests on 11 semiconductors with no atom heavier than tellurium, r²SCAN's split-off energies were typically 5% under the measured ones (in Carrier and Wei, arXiv:cond-mat/0403409), while its gaps are usually too narrow, and its spin splittings have had only one test against measurement (Sakano et al., arXiv:1205.3005)."}, "notes": ["The bands, and so the gap, were made self-consistent with spin–orbit coupling, with no atom moved.", "The remaining notes are on the crystal's structure and ground state.", "In our tests on compounds of Rh, Ir, Pd, Pt or Au with oxygen or a halogen, the gap in r²SCAN was typically 30 to 50% narrower than HSE06's, which may itself be too wide.", "With spin–orbit coupling a gap in r²SCAN is usually too narrow, so it needn't be nearer the real one than the gap without."], "structure": {"cell": {"a": 5.294, "c": 5.704}, "sites": [["Ba", "1a", 0, 0, 0], ["Pt", "1d", "1/3", "2/3", 0.5], ["W", "1f", "2/3", "1/3", 0.5], ["O", "6l", 0.388, 0.0126, 0.689]], "relaxed_in": "r²SCAN", "starting_structure": "a calculated one from the Alexandria database"}, "values": {"r²SCAN_gap_without_the_coupling_eV": 2.1, "r²SCAN_gap_with_the_coupling_eV": 1.86, "valence_top_at": "K", "conduction_bottom_at": "H", "valence_spin_splitting_meV": 430, "conduction_spin_splitting_meV": 75}, "ground_state": {"method": "r²SCAN", "program": "dft", "energy_above_hull_meV_per_atom": 109, "magnetic_order": "none"}, "notes_on_the_results": {"notes": ["Without the coupling, neither edge is a threefold level that lies clear of the other bands, so no split-off energy is given.", "Spins at the valence edge: the band's two branches lie 425 meV apart, with their spins along [0 0 1]. The edge is a valley away from the k-points at which time reversal makes them meet, so it has no linear coefficient. Of such points the band comes nearest to the edge at A, 350 meV lower, near which its branches part by 2αk, with α of 0.37 eV Å along [0 0 1] and 0.06 across it.", "Spins at the conduction edge: the band's two branches lie 75 meV apart, with their spins along [0 0 1]. The edge is a valley away from the k-points at which time reversal makes them meet, so it has no linear coefficient. Of such points the band comes nearest to the edge at M, 154 meV higher, near which its branches part by 2αk, with α of 0.29 eV Å roughly along [0 1 0] and next to nothing across it."]}, "run_times": {"this_property": ["r²SCAN+SOC single point with band energies (9 atoms, 81 k-points, with a search for the band edges over many further k-points): 16 s on 16 vCPUs (AMD EPYC)."]}}